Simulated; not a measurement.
{"formula": "Ru2TiGa", "space_group": "Fm-3m", "property": "plasma frequency and Fermi velocity", "method": {"name": "r²SCAN", "program": "The DFT code and BoltzTraP2 26.3.1", "known_error": "In our tests on 28 metals, its plasma frequencies missed the measured ones by 13% in the median and were mostly too high, most of all in the magnets Fe and FeSn, at 1.7 and 2.6 times the measured."}, "notes": ["BoltzTraP2 interpolated the bands from 120 irreducible k-points. The sums over the Fermi surface are at 300 K, without spin–orbit coupling. The plasma frequency is Drude's, unscreened. All electrons are taken to have one mean free path λ, which isn't calculated. Correlations that make electrons heavier are left out."], "values": {"plasma_frequency_eV": 4.65, "rms_fermi_velocity_1e5_m_per_s": 3.8, "resistivity_times_mean_free_path_1e-16_ohm_m2": 9.06}, "structure": {"cell": {"a": 6.06}, "sites": [["Ru", "8c", 0.25, 0.25, 0.25], ["Ti", "4a", 0, 0, 0], ["Ga", "4b", 0.5, 0.5, 0.5]], "relaxed_in": "r²SCAN", "starting_structure": "a calculated one from the Open Quantum Materials Database"}, "ground_state": {"method": "r²SCAN", "program": "dft", "energy_above_hull_meV_per_atom": 0, "magnetic_order": "none"}, "notes_on_the_results": {"notes": ["On their own k-mesh, these sums have 0.80 states per eV and atom at the Fermi level."]}, "run_times": {"this_property": ["r²SCAN single point with band energies, 3 runs (4 atoms, 9×9×9 k-mesh): from 7 s (bands at 56 k-points) to 11 s (bands at 320 k-points) on 4 vCPUs (AMD EPYC), summing to 25 s.", "BoltzTraP2, band interpolation and Boltzmann transport, 2 runs (4 atoms, 3 bands): 5 s (56 irreducible k-points) and 6 s (120 irreducible k-points) on 4 vCPUs (AMD EPYC).", "Together these used 2.4 vCPU-minutes."]}}